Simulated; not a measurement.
{"formula": "Rb2Rh(CO3)2", "space_group": "C2/m", "property": "band gap", "method": {"name": "HSE06, without phonons or spin–orbit coupling", "program": "dft", "known_error": "In our one test on a magnet of a 4d or 5d metal HSE06's gap was about 2 eV wider than the measured one, and in 44 magnetic insulators of 3d metals it missed by 0.7 eV on average."}, "notes": ["Whether the gap is direct is judged in the zone of the magnetic cell, which is twice as large as the crystal's primitive cell and folds its bands.", "An atomic sphere holds only a third to three quarters of a 4d or 5d ion's spin.", "The remaining notes are on the crystal's structure and ground state.", "r²SCAN can choose the wrong magnetic order, or give one to a crystal that really has none."], "caution": "The crystal's structure or ground state is in some doubt; see the notes after the results.", "values": {"band_gap_eV": 2.48, "gap_type": "indirect, but nearly direct", "least_direct_gap_eV": 2.5, "sizes_of_the_largest_moments_within_atomic_spheres_μB": {"Rh": 0.64}}, "structure": {"cell": {"a": 11.787, "b": 5.036, "c": 6.478, "beta": 116.07}, "sites": [["Rb", "4i", 0.19, 0, 0.6972], ["Rh", "2a", 0, 0, 0], ["C", "4i", 0.5042, 0, 0.7818], ["O", "4i", 0.3801, 0, 0.1606], ["O", "8j", 0.0617, 0.2803, 0.2532]], "relaxed_in": "r²SCAN", "starting_structure": "a calculated one from the Alexandria database"}, "ground_state": {"method": "r²SCAN", "program": "dft", "energy_above_hull_meV_per_atom": 68, "band_gap_eV": 0.76, "magnetic_order": "antiferromagnetic"}, "notes_on_the_results": {"notes": ["The remaining notes are on the crystal's structure and ground state.", "The ground state leaves out spin–orbit coupling, which is strong on Rh, and can change or remove the moments, and with them the order and any gap."]}, "run_times": {"this_property": ["HSE06 single point with band energies (22 atoms, 24 k-points, bands at 4 k-points, spin-polarised): 88 s on 16 vCPUs (Intel Xeon)."]}}